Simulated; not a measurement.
{"formula": "Sr2GaGeAs", "space_group": "P2_1/m", "property": "electric field gradients and quadrupole couplings", "method": {"name": "r²SCAN+rVV10", "program": "dft", "known_error": "These runs use's own PAW data, which differ from the ground state's."}, "notes": ["The gradients are for atoms at rest. Vzz is the tensor's principal value of largest size. A coupling is the size of eQVzz/h, for the isotope's tabulated quadrupole moment Q (Stone, IAEA, INDC(NDS)-0833, 2021). A site's number counts its element's sites in the structure's order."], "caution": "Some of these results are doubtful; see the notes after them.", "structure": {"cell": {"a": 7.561, "b": 4.265, "c": 9.433, "beta": 107.35}, "sites": [["Sr", "2e", 0.185, 0.25, 0.4066], ["Sr", "2e", 0.2354, 0.25, 0.9636], ["Ga", "2e", 0.4981, 0.25, 0.7321], ["Ge", "2e", 0.688, 0.25, 0.3013], ["As", "2e", 0.8257, 0.25, 0.8232]], "relaxed_in": "r²SCAN+rVV10", "starting_structure": "a calculated one from the Alexandria database"}, "values": {"sites": {"Sr1": {"Vzz_1e21_V_per_m2": 6.73, "asymmetry": 0.26, "isotope": "87Sr", "quadrupole_coupling_size_MHz": 49.6, "highest_NQR_line_MHz": 8.22}, "Sr2": {"Vzz_1e21_V_per_m2": 3.79, "asymmetry": 0.54, "isotope": "87Sr", "quadrupole_coupling_size_MHz": 27.9, "highest_NQR_line_MHz": 4.54}, "Ga": {"Vzz_1e21_V_per_m2": 13.3, "asymmetry": 0.19, "isotope": "69Ga", "quadrupole_coupling_size_MHz": 54.9, "highest_NQR_line_MHz": 27.6}, "Ge": {"Vzz_1e21_V_per_m2": -3.1, "asymmetry": 0.97, "isotope": "73Ge", "quadrupole_coupling_size_MHz": 14.7, "highest_NQR_line_MHz": 2.26}, "As": {"Vzz_1e21_V_per_m2": -13.2, "asymmetry": 0.91, "Vzz_axis": "along b", "isotope": "75As", "quadrupole_coupling_size_MHz": 99.4, "highest_NQR_line_MHz": 56.2}}}, "ground_state": {"method": "r²SCAN+rVV10", "program": "dft", "energy_above_hull_meV_per_atom": 88, "magnetic_order": "none"}, "notes_on_the_results": {"notes": ["By Löwdin's projections in the DFT code, As's p orbital along the axis of Vzz holds 1.43 electrons, and the two across it 1.25 each on average. These counts move charge from anions to cations, so they compare only between sites with like neighbours, and to about 0.03 electron. In our tests an imbalance of under 0.2 electron followed the gradient poorly.", "At Sr1, Sr2, Ga and Ge, a coarser mesh of k-points may change the gradient by up to a quarter, or by 0.04 × 10²¹ V/m² where it is small.", "Where the asymmetry is near 1, Vzz's sign and axis say little.", "The remaining notes are on the crystal's structure and ground state.", "The ground state's bands, in r²SCAN+rVV10, touch or overlap only slightly, and that functional can close a real gap."]}, "run_times": {"this_property": ["r²SCAN+rVV10 single point with electric field gradients (10 atoms, 1,344 k-points): 65 s on 16 vCPUs (Intel Xeon).", "r²SCAN+rVV10 single point with electric field gradients on a coarser k-mesh as a check (10 atoms, 672 k-points): 48 s on 4 vCPUs (Intel Xeon).", "r²SCAN+rVV10 single point (10 atoms, 140 k-points): 12 s on 16 vCPUs (AMD EPYC).", "Together these used 24 vCPU-minutes."]}}